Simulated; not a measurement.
{"formula": "La5Zn4Ga", "space_group": "P4/mmm", "property": "magnetic moments under pressure", "method": {"name": "r²SCAN, from cells of slightly less and more volume with the shape and atoms relaxed, at 0 K", "program": "dft", "known_error": "In our tests of r²SCAN on three strongly magnetic metals, the net moment's fall with pressure was within 12% of the measured one in two of them, but three times too small in YFe₂, and in 29 crystals whose d ln m/d ln V was 1 or more, another meta-GGA found no magnetic order in half, and typically differed by a factor of two in the rest."}, "caution": "The crystal's structure or ground state is in some doubt; see the notes after the results.", "values": {"log_moment_slope_with_log_volume": 2.23, "hydrostatic_bulk_modulus_GPa": 49.4}, "structure": {"cell": {"a": 3.751, "c": 18.878}, "sites": [["La", "1a", 0, 0, 0], ["La", "2g", 0, 0, 0.199], ["La", "2g", 0, 0, 0.3999], ["Zn", "2h", 0.5, 0.5, 0.1003], ["Zn", "2h", 0.5, 0.5, 0.2976], ["Ga", "1d", 0.5, 0.5, 0.5]], "relaxed_in": "r²SCAN", "starting_structure": "a calculated one from the Alexandria database"}, "ground_state": {"method": "r²SCAN", "program": "dft", "energy_above_hull_meV_per_atom": 19, "magnetic_order": "ferromagnetic", "kind_of_order_is_decided_in_this_method": false}, "notes_on_the_results": {"notes": ["With 2% less and more volume (steps of 0.02 in ln V), and the shape and atoms relaxed, in the same magnetic order, the pressure changes by +1.03 and −0.95 GPa, which is a bulk modulus of 49.4 GPa. Each 1% of volume changes a by 0.34% and c by 0.32%.", "The integral of the spin density's size, which is 0.08 μB per atom, changes by −4.94% when squeezed and by +3.96% when stretched, so d ln m/d ln V is 2.23. The net moment changes by −0.019 and +0.012 μB per formula unit.", "The remaining notes are on the crystal's structure and ground state.", "The magnetic order is undecided, since the lowest states are too close to rank with confidence. DFT often gives a metal weak moments that the real one lacks, so this one's may not be real."]}, "run_times": {"this_property": ["r²SCAN relaxation in a fixed cell, 5 runs (10 atoms, 507 k-points, spin-polarised): from 27 s (1 step) to 56 s (3 steps) on 16 vCPUs (AMD EPYC), summing to 3.5 min."]}}